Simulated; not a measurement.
{"formula": "Pt2GaCrO8", "space_group": "Cmmm", "property": "plasma frequency and Fermi velocity", "method": {"name": "r²SCAN", "program": "The DFT code and BoltzTraP2 26.3.1", "known_error": "In our tests on 28 metals, its plasma frequencies missed the measured ones by 13% in the median and were mostly too high, most of all in the magnets Fe and FeSn, at 1.7 and 2.6 times the measured."}, "notes": ["BoltzTraP2 interpolated the bands from 1911 irreducible k-points. The sums over the Fermi surface are at 300 K, without spin–orbit coupling. The plasma frequency is Drude's, unscreened. All electrons are taken to have one mean free path λ, which isn't calculated. Correlations that make electrons heavier are left out.", "These are the figures of the magnetic order that is given, and can change much with that order.", "The remaining notes are on the crystal's structure and ground state.", "Without a U, r²SCAN can turn an insulating oxide or halide with moments into a metal.", "r²SCAN can give a metal moments that are too large, or that the real one lacks, and can choose the wrong order."], "structure": {"cell": {"a": 6.321, "b": 6.376, "c": 6.112}, "sites": [["Pt", "4k", 0, 0, 0.2512], ["Ga", "2b", 0.5, 0, 0], ["Cr", "2c", 0.5, 0, 0.5], ["O", "4i", 0, 0.1949, 0], ["O", "4j", 0, 0.2005, 0.5], ["O", "8o", 0.311, 0, 0.2567]], "relaxed_in": "r²SCAN", "starting_structure": "a calculated one, made by putting other elements into a structure from the Materials Project or the Crystallography Open Database and relaxing it with the learned potential PET-OMat"}, "values": {"plasma_frequency_eV": 1.51, "rms_fermi_velocity_1e5_m_per_s": 1.74, "resistivity_times_mean_free_path_1e-16_ohm_m2": 40.6, "lowest_plasma_frequency_eV": 1.18, "highest_plasma_frequency_eV": 1.89, "resistivity_times_mean_free_path_along_best_axis_1e-16_ohm_m2": 27.2, "resistivity_times_mean_free_path_along_worst_axis_1e-16_ohm_m2": 62.4, "spin_polarisation_of_current_percent": 59}, "ground_state": {"method": "r²SCAN", "program": "dft", "energy_above_hull_meV_per_atom": 25, "magnetic_order": "ferromagnetic"}, "notes_on_the_results": {"notes": ["The plasma frequency is 1.89 eV along a, 1.36 along b and 1.18 along c, with a root mean square of 1.51.", "The resistivity times λ is 27.2 × 10⁻¹⁶ Ω m² along a, 47.5 along b and 62.4 along c, with a harmonic mean of 40.6.", "The mean plasma frequency is 1.34 eV for the majority spin and 0.69 eV for the minority spin, which add in squares. In these sums the two spins have 0.25 and 0.05 states per eV and atom, with root-mean-square velocities of 1.70 and 1.91 × 10⁵ m/s. With one relaxation time, the current's spin polarisation is 59%, in favour of the majority spin."]}, "run_times": {"this_property": ["r²SCAN single point with band energies, 9 runs (12 atoms, 784 k-points, spin-polarised): from 19 s (bands at 320 k-points) to 30 s (bands at 637 k-points) on 16 vCPUs (AMD EPYC), summing to 3.7 min.", "BoltzTraP2, band interpolation and Boltzmann transport, 4 runs (12 atoms, 6 bands): from 4 s (111 irreducible k-points) to 20 s (1,911 irreducible k-points) on 4 vCPUs (AMD EPYC), summing to 35 s.", "Together these used 62 vCPU-minutes."]}}